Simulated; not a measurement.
{"formula": "La4Sc", "space_group": "I4/mmm", "property": "relaxed structure and formation energy", "method": {"name": "r²SCAN", "program": "dft", "known_error": "On alloys and other crystals with few anions or none in our tests, it missed measured formation enthalpies by 0.05 eV per atom and volumes by 1.5% on average. Its competing phases and elements may have used any of our builds. Put on one zero, their energies agreed within 0.13 meV per atom in nine of ten, but about one magnetic run in fifty ended in another state."}, "notes": ["The hull is built from a list of measured and predicted phases of these elements, in the same method. Most of those were relaxed by a learned potential and then loosely by DFT, which in a few left the potential's cell as it was.", "In our tests the cohesive energies of 22 transition metals missed by 0.4 eV per atom on average, and a compound carries its elements' errors in proportion.", "The states at the Fermi level are averaged over about 0.1 eV.", "A label such as La1 counts that element's sites, in the structure's order.", "The formation energy is relative to double hcp La and hcp Sc (ferromagnetic in r²SCAN, unlike the real metal; the moments lower that metal by about 40 meV per Sc atom).", "Our list of phases has no other structure of this formula, so none was compared.", "r²SCAN can give a metal moments that are too large, or that the real one lacks, and can choose the wrong order."], "values": {"formation_energy_eV_per_atom": 0.023, "energy_above_hull_meV_per_atom": 23, "cohesive_energy_eV_per_atom": 3.93, "band_gap_eV": 0.0, "states_at_fermi_level_per_eV_per_atom": 1.14, "unenhanced_sommerfeld_coefficient_mJ_per_K2_per_mol_of_atoms": 2.68, "density_g_per_cm3": 5.62, "volume_Å3_per_atom": 35.5, "magnetic_order": "ferromagnetic", "kind_of_order_is_decided_in_this_method": true, "net_moment_μB_per_formula_unit": 0.72, "dimensions_of_bonding": 3, "is_polar": false, "nearest_neighbours_Å": {"La–Sc": 3.57, "La–La": 3.71}, "neighbours": {"La1": "12 La (4 at 3.71, 4 at 3.74 and 4 at 3.79 Å) [cuboctahedron]", "La2": "4 Sc at 3.57 Å and 8 La (4 at 3.71 and 4 at 3.74 Å) [cuboctahedron]", "Sc": "8 La at 3.57 Å and 4 Sc at 3.71 Å [cuboctahedron]"}, "lowest_mixture_of_other_formulas": [{"formula": "La", "share_of_atoms": 0.8}, {"formula": "Sc", "share_of_atoms": 0.2}], "energy_above_that_mixture_meV_per_atom": 23}, "structure": {"cell": {"a": 3.713, "c": 25.755}, "sites": [["La", "4e", 0, 0, 0.1971], ["La", "4e", 0, 0, 0.4063], ["Sc", "2a", 0, 0, 0]], "relaxed_in": "r²SCAN", "before_relaxation": {"source": "a calculated one from the Alexandria database", "space_group": "I4/mmm", "cell": {"a": 3.697, "c": 24.869}, "sites": [["La", "4e", 0, 0, 0.1951], ["La", "4e", 0, 0, 0.4086], ["Sc", "2a", 0, 0, 0]]}}, "notes_on_the_results": {"notes": ["DFT reaches this structure both by itself and after a learned potential has taken the relaxation's first steps. No distortion of lower symmetry was looked for, except any that an order of spins or orbitals brings, so the crystal may be unstable against one."]}, "run_times": {"relaxation_and_ground_state": ["The learned potential PET-MAD, first guess at the structure, which DFT may not use (5 atoms): 16 s on 4 vCPUs (AMD EPYC).", "r²SCAN single point, 7 runs: from 6 s (5 atoms, 200 k-points, light settings) to 22 s (10 atoms, 100 k-points, spin-polarised, light settings) on 4 vCPUs (AMD EPYC), summing to 98 s.", "r²SCAN single point, 2 runs (spin-polarised, light settings): 15 s (10 atoms, 100 k-points) and 54 s (20 atoms, 128 k-points) on 16 vCPUs (AMD EPYC).", "r²SCAN relaxation, 4 runs (spin-polarised): from 18 s (5 atoms, 256 k-points, 7 steps) to 68 s (10 atoms, 320 k-points, 3 steps) on 16 vCPUs (AMD EPYC), summing to 2.6 min.", "r²SCAN relaxation, 2 runs (5 atoms, spin-polarised): 36 s (200 k-points, 5 steps) and 36 s (100 k-points, 6 steps) on 4 vCPUs (AMD EPYC).", "r²SCAN single point with band energies (5 atoms, 484 k-points, bands at 152 k-points, spin-polarised): 22 s on 16 vCPUs (AMD EPYC).", "Together these used 78 vCPU-minutes."]}}